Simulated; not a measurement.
{"formula": "BiSbS3", "space_group": "Pnma", "property": "effective masses", "method": {"name": "r²SCAN+rVV10 without spin–orbit coupling or phonons, as the bare bands' conductivity masses, averaged over each edge's carriers at 300 K", "program": "The DFT code and BoltzTraP2 26.3.1", "known_error": "Without spin–orbit coupling, masses in compounds of Tl, Pb, Bi, Po or At can be far off, and in our tests on two lead chalcogenides were about four times the measured ones or more."}, "notes": ["A carrier's mass is the harmonic mean over directions.", "The distance to the next band is the least at one k-point, among the states within 0.1 eV of the edge.", "Spin–orbit coupling on its heavy atoms can change the masses markedly.", "Coordinates of k are in the reciprocal axes of the conventional cell.", "The remaining notes are on the crystal's structure and ground state.", "Without spin–orbit coupling, the gap in r²SCAN+rVV10 of a compound of Pb, Bi or Po can be far wider than the real one, as it is in PbTe and Bi₂Te₃.", "With spin–orbit coupling a gap in r²SCAN+rVV10 is usually too narrow, so it needn't be nearer the real one than the gap without."], "structure": {"cell": {"a": 10.571, "b": 3.935, "c": 12.783}, "sites": [["Bi", "4c", 0.1668, 0.25, 0.0334], ["Sb", "4c", 0.0325, 0.25, 0.6404], ["S", "4c", 0.1383, 0.25, 0.4653], ["S", "4c", 0.3216, 0.25, 0.2059], ["S", "4c", 0.4641, 0.25, 0.6245]], "relaxed_in": "r²SCAN+rVV10", "starting_structure": "a calculated one from the Alexandria database"}, "values": {"electron_mass_mₑ": 0.37, "electron_masses_by_direction_mₑ": {"along b": 0.18, "along a": 0.5, "along c": 2.4}, "electron_density_of_states_mass_mₑ": 0.89, "effective_density_of_conduction_states_at_300_K_per_cm3": 2.1e+19, "conduction_bottom_at": "near k = (0.36, 0, 0)", "distance_to_the_next_conduction_band_eV": 0.0, "hole_mass_mₑ": 2.1, "hole_masses_by_direction_mₑ": {"along b": 1.9, "along a": 2.0, "along c": 2.5}, "hole_density_of_states_mass_mₑ": 4.8, "effective_density_of_valence_states_at_300_K_per_cm3": 2.6e+20, "valence_top_at": "near k = (0.05, 0.05, 0.33)", "distance_to_the_next_valence_band_eV": 0.0}, "ground_state": {"method": "r²SCAN+rVV10", "program": "dft", "energy_above_hull_meV_per_atom": 25, "magnetic_order": "none"}, "notes_on_the_results": {"notes": ["The remaining notes are on the crystal's structure and ground state.", "Another structure of this formula, one from the Materials Project in space group Pnma too but with its atoms arranged differently, lies 23 meV per atom below the crystal."]}, "run_times": {"this_property": ["r²SCAN+rVV10 single point with band energies, 6 runs (20 atoms, 20 k-points): from 7 s (bands at 28 k-points) to 56 s (bands at 248 k-points) on 16 vCPUs, summing to 3.4 min.", "r²SCAN+rVV10 single point with band energies (20 atoms, 20 k-points, bands at 2 k-points): 14 s on 4 vCPUs (AMD EPYC).", "BoltzTraP2, band interpolation and Boltzmann transport (20 atoms, 10 bands, 657 irreducible k-points): 15 s on 4 vCPUs (AMD EPYC).", "Together these used 56 vCPU-minutes."]}}